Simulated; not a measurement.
{"defect": "interstitial Na", "place": "3.9 Å into the amorphous SiO₂ from interface 2, the C face, (000-1), of 4H-SiC under SiO₂", "stack": "SiO₂ on the polar faces of 4H-SiC", "series": ["interstitial Na in a stack of SiO₂ on the polar faces of 4H-SiC, by its depth at interface 2, the C face, (000-1), of 4H-SiC under SiO₂"], "model": "The clean cell has 282 atoms and is 11.1 × 11.1 Å in the plane. It repeats 15 Å of 4H-SiC and 11 Å of amorphous SiO₂, with no vacuum. In the plane the 4H-SiC has r²SCAN's lattice constant (a = 3.078 Å). The film is one small, fully bonded network of about 2.2 g/cm³, which stands in for the glass. Interface 1 has 11 Si–O bonds to the film, with one C adatom on three Si. Interface 2 has eight C–Si and three C–O bonds to the film. The cell is one of 48 networks that were annealed by switching bonds under a model of springs, with eight H atoms on chosen sorts of site. The learned potential PET-MAD relaxed the lowest, and r²SCAN chose among eight for a low energy, a clean gap, a small field in the channel and a usual density. The cell was aged until 47 anneals and pushes with PET-MAD proposed nothing that r²SCAN put 0.01 eV lower. r²SCAN then relaxed its atoms and its period. A real interface has many local structures, and this is only one.", "method": "Plane-wave PAW DFT in our DFT code, with waves that fade out about a cutoff of 510 eV and end at 561, the one k-point (¼, ¼, ¼) and 0.01 eV of Gaussian smearing. The meta-GGA r²SCAN and the screened hybrid HSE06 each relaxed all the atoms, at a fixed lattice. The learned potential PET-MAD, which knows no charge, relaxed 94 starts near this site and proposed 30 forms. Rough neutral single points, and then the relaxed states' orbitals, suggested which charges could be stable with the Fermi level between about -1.6 and 4.7 eV on HSE06's scale below. No charge past ±4 was tried, nor past ±2 in a cell that differs from the clean one only by an O atom or an added H. r²SCAN relaxed the likeliest forms, and some that were built by rule, with the charge +1 or 0. In each charge that it held, it also relaxed any new form among the lowest two that another learned potential found from those forms and 32 or more distortions. That search had two rounds, whose starts and forms are counted together, repeats included. The second had more and other distortions, and handed up to twice as many forms to r²SCAN. HSE06 relaxed the lowest of them and further starts, with the charge +1 or 0. Each charge's lowest state was then solved again, in every functional, with a free spin and a search for lower electronic states. A charge counts only if it stays at the defect. Its periodic images are removed by this study's own solution of Komsa and Pasquarello's model, with a Gaussian charge and a fitted dipole between layers of calculated permittivity, lined up at the far atoms. As a check, HSE06 relaxed each state again in a cell of twice the area, without that search. A layer's band edges are calculated apart, in the same functional on a k-mesh, and lined up by the potential at its inner atoms. They are the bulk material's, and lack a thin layer's confinement, though a monolayer's are those of the lone sheet. A crystal's have r²SCAN's shift from spin–orbit coupling, which nothing else has, and a glass's lie in the tails of its bands. No energy has vibrations or temperature.", "known_errors": "Against 10 measured levels of dangling bonds at Si and SiC under SiO₂, HSE06 was 0.58 eV off on average (28% of the gap). That failed our check, as it did no better between like cases than predicting no change. On Si its +1/0 levels were on average 0.31 eV too low (28%), and its 0/−1 levels 0.13 eV too high (12%). On SiC those of a C adatom over a second-layer C, which may not be the measured centre, were 2.01 eV too high (62%). On the hollow site, which was tried afterwards, its +1/0 level was 0.43 eV too low (13%), and its 0/−1 level 0.92 eV too high (28%). Against 46 measured levels of main-group defects in bulk crystals, placed in the middle of such stacks' channels, HSE06 gave a value for 43, and was 0.13 eV off on average (7% of the gap). That missed our marks, but beat predicting no change between like cases. Against 24 measured levels of transition metals placed likewise, HSE06 was 0.18 eV off on average (13% of the gap). That passed our check. Against 9 measured levels in insulators, which are less surely assigned, HSE06 gave a value for 7, and was 0.54 eV off on average (8% of the insulator's calculated gap), mostly too low. That missed our marks, but beat predicting no change between like cases. Against 36 measured valence offsets at insulators, HSE06 was 0.73 eV off on average (36% of their size), mostly too low. That missed our marks, but beat predicting no change between like cases. HSE06's isotropic hyperfine couplings were a median of 22% from 9 measured ones. That missed our marks, but beat predicting no change between like cases. This stack's HSE06 barrier for holes from 4H-SiC into amorphous SiO₂, at its (0001) face, is 0.64 eV (23%) under the median of 4 laboratories' measurements, which span 1.1 eV. This stack's HSE06 barrier for electrons from the valence edge of 4H-SiC into amorphous SiO₂, at its (0001) face, is 0.72 eV (12%) under one laboratory's measurement. A 4×4 k-mesh moved r²SCAN's formation energies of seven defects by up to 0.03 eV (about 1%) in a stack on Si that is 12 Å wide, and a Si vacancy's by 0.18 eV (about 5%) in one of 11 Å. The search for forms had one round unless the method says two, and it can miss a lower one, above all in a glass. After one round, a harder search put some charge over 0.1 eV lower in r²SCAN in 18 of 70 random defects, by 0.55 eV on average (19% of those formation energies) and up to 1.3. After two, a third round did so in 8 of 50 others, by 0.47 eV on average (23% of those formation energies) and up to 1.0. A state with fewer than two unpaired electrons had our DFT code's light search for lower electronic states, and its standard one lowered none of 180 such states. In 139 defects, VASP's r²SCAN levels on the same structures differed by 0.02 eV on average (0.8% of the first layer's HSE06 gap).", "notes": ["None of the other charges that were tried gave HSE06 a deep level in that range. This cell can't show a shallow level.", "The defect may have further levels in its own layer's wider gap, since a charge whose orbital lies in the bands of 4H-SiC can't be kept on it here."], "conventions": "Edges, levels and orbitals count from each functional's own valence edge of 4H-SiC, where that layer comes nearest to the defect. A formation energy has the Fermi level there, and exchanges atoms with bcc Na. A solid element has its r²SCAN structure, a dense k-mesh, and no spin unless it's Cr, Mn, Fe, Co or Ni. A hybrid's energy for a metal is a doubtful zero, as the program often warned there of an unstable state, and its search lowered Co and Ni by 0.1 to 0.3 eV an atom. Atoms keep their numbers in the clean stack. The near atoms' places count from the defect's centre, with z across the layers. Each is at its periodic image nearest that, so a bond may cross the cell's edge. An IAO charge is an atom's charge in our DFT code's intrinsic atomic orbitals.", "band_edges_eV": {"HSE06": {"4H-SiC": {"valence": 0.0, "conduction": 3.13}, "amorphous SiO₂": {"valence": -2.2, "conduction": 5.27}}, "HISS": {"4H-SiC": {"valence": 0.0, "conduction": 3.67}, "amorphous SiO₂": {"valence": -2.54, "conduction": 6.0}}, "TASK": {"4H-SiC": {"valence": 0.0, "conduction": 2.96}, "amorphous SiO₂": {"valence": -1.98, "conduction": 6.52}}, "r²SCAN": {"4H-SiC": {"valence": 0.0, "conduction": 2.6}, "amorphous SiO₂": {"valence": -1.78, "conduction": 4.58}}, "G₀W₀ from HSE06, in the bulk crystal, on HSE06's scale, with no like correction to the defect's levels": {"known_error": "G₀W₀'s edges aren't shown to be better than the hybrids'. It has no vertex terms or vibrations, its gap of Si is 1.41 eV, or 26% over the 1.12 measured at room temperature, and a start from r²SCAN made seven crystals' gaps 6 to 15% narrower.", "4H-SiC": {"valence": -0.68, "conduction": 3.01}}}, "lowest held charges as the Fermi level rises through the gap of 4H-SiC": {"HSE06": ["+1"], "HISS": ["+1"], "TASK": ["+1"], "r²SCAN": ["+1"]}, "charge_states": [{"charge": "+1", "formation_energy_eV": {"HSE06": -3.46, "HISS": -3.84, "r²SCAN": -3.21}, "in_HSE06": {"net_spin_moment_mu_B": 0, "atoms": [{"atom": "Na283", "bonds_angstrom": {"O261": 2.5, "O276": 2.581, "O268": 2.675, "O262": 2.704}, "bond_angles_degrees": [85.5, 89.2, 89.8, 116.6, 117.7, 144.4], "iao_charge": 0.86}], "new_bonds_angstrom": {"O261–Na283": 2.5, "O262–Na283": 2.7, "O268–Na283": 2.67, "O276–Na283": 2.58}, "largest_move_of_a_host_atom_angstrom": {"within 5 Å": 0.09, "beyond": 0.07}, "included_correction_for_periodic_images_eV": 0.19, "near_atoms_angstrom": {"Na283": [0.0, 0.0, 0.0], "O261": [2.21, -0.2, 1.16], "O276": [-0.51, -1.67, -1.9], "O268": [1.3, 1.54, -1.76], "O262": [-1.02, 1.24, 2.18], "O270": [2.01, -2.12, -1.38], "Si214": [1.9, -1.14, 2.46], "O245": [-0.94, 1.11, -2.99], "Si203": [0.96, -1.91, -2.59], "Si207": [0.67, 1.01, -3.16], "O271": [0.85, -0.24, 3.31], "O242": [1.13, -2.53, 2.05], "O249": [-2.63, -0.98, 2.23], "O247": [1.22, -0.51, -3.37], "O243": [3.1, 2.01, 0.02], "Si208": [3.57, 0.64, 0.72], "Si196": [-2.4, 0.53, 2.78]}}, "change of HSE06's formation energy in a cell of twice the area, eV": 0.02}], "charges_tried_and_not_held": {"HSE06": {"0": "an electron lay in the stack's own empty states, wholly or in part"}, "r²SCAN": {"0": "an electron lay in the stack's own empty states, wholly or in part"}}, "agreement_of_the_functionals": {"formation_energies_of_one_sign": "1 of 1"}, "run_times": ["r²SCAN relaxation in our DFT code (282 atoms): 48 s on 16 vCPUs (AMD EPYC).", "search of the defect's forms with the learned potential PET-MAD, 2 runs (283 atoms): 855 to 1,388 s each on 16 vCPUs (AMD EPYC).", "r²SCAN single point with a search for lower states in our DFT code (282 atoms): 100 s on 16 vCPUs (AMD EPYC).", "r²SCAN rough single points on the proposed forms in our DFT code, 4 runs (283 atoms): 80 to 136 s each on 16 vCPUs (AMD EPYC 9755, Intel Xeon 6975P-C).", "r²SCAN relaxation in our DFT code, 9 runs (283 atoms): 15 to 26 s each on one H100.", "relaxations with a learned potential, and not DFT, 2 runs (283 atoms): 11 to 17 s each on one shared H100.", "r²SCAN single point with a search for lower states in our DFT code (283 atoms): 17 s on one H100.", "HSE06 relaxation in our DFT code (282 atoms): 221 s on 16 vCPUs (AMD EPYC).", "HSE06 single point with a search for lower states in our DFT code (282 atoms): 29 s on one H200.", "HSE06 relaxation in our DFT code, 3 runs (283 to 565 atoms): 19 to 48 s each on one H100.", "HSE06 single point with a search for lower states in our DFT code (283 atoms): 34 s on one H100.", "HISS single point with a search for lower states in our DFT code (283 atoms): 59 s on one H100.", "HISS single point with a search for lower states in our DFT code (282 atoms): 53 s on one H200.", "TASK single point with a search for lower states in our DFT code (283 atoms): 17 s on one H100.", "TASK single point with a search for lower states in our DFT code (282 atoms): 84 s on 16 vCPUs (AMD EPYC).", "HSE06 relaxation in our DFT code (564 atoms): 32 s on one H200."]}